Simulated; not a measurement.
{"material": "amorphous SiO₂/largely crystalline HfO₂ with an oxide layer of 50% Mg and 50% Y", "family": "dipole layers between amorphous silica and largely crystalline hafnia", "design": {"dopant": "Mg", "codopant": "Y", "share": 50}, "added_cations_1e14_per_cm2": {"Mg": 3.63, "Y": 3.63}, "method": "Learned potentials made this structure. NEP89 quenched the two films, and PET-MAD relaxed them, and then, with every mass set to 25 u, melted the middle of the stack at 5000 K, held it at 3200 K for 4.5 ps, cooled it to 1400 K in 9 ps and then to 100 K, and relaxed it. r²SCAN at 500 eV (PAW, Γ point, dipole correction) then relaxed it for up to 12 steps, towards 0.12 eV/Å. Atoms tagged 0 stayed where the potentials put them, and those tagged 2 moved as one body. The undoped stacks' and crystalline oxides' values were calculated beforehand in the DFT code, with the same PAW files. A threshold shift is the vacuum step of a blank, which is the same stack with a layer of HfO₂, less this stack's.", "check_against_measurements": "This method missed its check: for six elements, differences between mean shifts were 0.32 V off, where 0.25 was allowed and predicting no change gives 0.44. That supports a large change's direction, and not its size. The other quantities are unchecked. Measured with Y alone, in other stacks: −0.14 V for 0.1 nm of its oxide, and −0.22 V for 0.7 nm (Zheng et al., IEEE Transactions on Electron Devices, 2022).", "limits": "There is no silicon channel, gate metal or fixed charge, and the layer was put at the interface by hand. The potentials have no explicit long-range electrostatics. PET-MAD's energies favour large dipoles more than r²SCAN's do, so it probably exaggerates differences between layers. The slab's free faces can set its gap. The melt's height is fixed by an assumed volume for each oxide, which the added thickness mostly repeats.", "note": "This is one small glass. Its step scatters from glass to glass by 0.6 to 1.2 V, depending on the layer, so only the mean of many is a prediction. A state's shares are as the DFT code divides it among the atoms, and another division would give other shares.", "zero_of_the_shifts": "The blank only adds HfO₂ to HfO₂, which should shift nothing, yet its vacuum step lies 0.26 ± 0.05 V from that of the stack with no layer, for an unknown cause. So the zero of these shifts is unsure by about that much, and those from the blank were mostly more negative than the measured ones.", "threshold_shift_of_all_cells_V": {"mean": -0.422, "standard_error": 0.072, "cells": 128, "mean_from_the_stack_with_no_layer": -0.158}, "r2SCAN": {"vacuum_step_hafnia_less_silica_eV": -0.957, "slab_gap_eV": 4.405, "highest_filled_state_shares": {"Si": 0.0, "O": 0.94, "Hf": 0.05, "Y": 0.0, "Mg": 0.01}, "lowest_empty_state_shares": {"Si": 0.0, "O": 0.4, "Hf": 0.59, "Y": 0.0, "Mg": 0.01}, "threshold_shift_V": -0.004, "largest_force_left_eV_per_angstrom": 0.072, "dopants": {"Mg": {"effective_coordination_number": 4.51, "oxygen_bond_angstrom": 2.031, "share_of_its_oxygens_on_Si": 0.41, "share_of_its_oxygens_on_Hf": 0.65}, "Y": {"effective_coordination_number": 5.18, "oxygen_bond_angstrom": 2.228, "share_of_its_oxygens_on_Si": 0.47, "share_of_its_oxygens_on_Hf": 0.53}}, "Si_O_Si_bridges": 42, "oxygens_on_one_Si": 12, "O_O_bonds": 0}, "structure_from_the_learned_potentials": {"cell_angstrom": [10.5, 10.5, 28.0], "elements": "Si O Si O O Si Si O Si O O O O Si O Si O O O O Si O Si O O Si Si Si O O O O Si O O Si O O O Si O O O Si O Si O O O O O O O Si Si O O O O O O O Si Si Si O Si O O Si O O Hf Hf Hf Hf Hf O O O Hf Hf O Hf Hf O O O O O O Hf O O O O O O Hf Hf O Hf O O O O O O Hf O O O Hf O Hf O Hf Hf O O O O O Hf O Hf O O O O O Hf Hf O Hf Hf O O O O O O O O O O Y O Y O Mg Mg O O Mg Y Y O O Mg O O", "tags": "111100101001000000000101111000010101001010100010101100110001111111110011222122222111221121121212111112121112121222121121221212121221122121112122111111111111111111", "positions_angstrom": [[7.844, 5.134, 8.651], [2.42, 0.328, 9.587], [9.195, 0.087, 11.118], [3.87, 10.421, 13.907], [0.617, 8.298, 5.506], [5.634, 7.336, 8.186], [5.241, 3.976, 13.593], [6.863, 6.361, 8.636], [10.404, 8.661, 12.885], [8.092, 10.269, 7.582], [0.619, 5.64, 5.641], [5.002, 7.927, 9.553], [3.835, 1.949, 5.015], [0.667, 4.243, 6.471], [4.625, 6.351, 7.36], [8.202, 0.136, 5.987], [4.425, 3.103, 7.257], [7.179, 9.641, 5.176], [0.771, 4.534, 8.07], [8.822, 2.155, 8.216], [4.677, 1.736, 8.095], [4.826, 8.57, 12.191], [8.435, 2.931, 6.849], [1.408, 8.555, 9.925], [5.967, 3.909, 12.123], [1.696, 7.319, 10.896], [3.21, 1.356, 10.586], [1.352, 7.004, 6.102], [7.817, 1.752, 5.864], [5.42, 7.312, 5.014], [9.778, 3.491, 6.149], [9.459, 8.072, 14.097], [3.579, 0.453, 5.658], [7.66, 4.559, 10.181], [2.006, 3.444, 6.039], [4.799, 7.413, 11.082], [9.753, 10.49, 5.507], [1.272, 7.04, 7.735], [0.995, 7.526, 12.351], [5.799, 8.831, 5.58], [2.267, 2.349, 11.404], [2.869, 7.014, 5.553], [1.111, 2.693, 17.332], [7.788, 0.97, 8.63], [6.238, 1.427, 8.419], [0.658, 9.84, 6.003], [6.006, 6.368, 11.411], [2.009, 0.063, 5.449], [9.291, 5.907, 8.545], [0.725, 9.852, 7.612], [7.914, 0.433, 10.157], [6.44, 10.357, 13.166], [3.978, 0.544, 7.236], [3.627, 3.347, 5.861], [8.92, 4.538, 14.056], [10.409, 0.234, 10.031], [5.976, 8.555, 7.173], [4.214, 4.76, 5.262], [7.401, 4.099, 7.372], [0.792, 9.869, 13.471], [8.429, 4.959, 15.567], [4.077, 2.174, 9.51], [6.98, 5.056, 11.595], [0.412, 5.968, 8.661], [4.908, 10.136, 12.692], [3.241, 6.829, 11.134], [1.098, 10.003, 9.222], [9.123, 0.952, 12.464], [4.566, 9.791, 5.097], [4.319, 6.324, 5.757], [9.365, 9.03, 11.67], [0.93, 6.035, 10.208], [6.806, 4.403, 21.454], [9.393, 2.65, 22.553], [4.143, 9.652, 22.546], [5.447, 6.799, 15.667], [9.395, 9.649, 22.55], [8.246, 0.903, 22.978], [5.397, 6.151, 20.97], [2.675, 6.152, 21.165], [1.559, 4.403, 21.457], [5.195, 6.018, 18.897], [6.454, 7.901, 19.321], [10.424, 2.834, 18.872], [9.392, 6.148, 22.552], [5.437, 4.406, 22.929], [10.453, 5.208, 14.015], [1.229, 4.446, 19.344], [0.186, 7.905, 22.919], [3.702, 2.424, 16.968], [6.576, 6.09, 17.356], [1.559, 7.903, 21.449], [1.858, 0.559, 15.764], [8.245, 4.403, 22.981], [3.15, 9.61, 17.628], [0.186, 4.398, 22.927], [1.188, 5.991, 17.057], [6.208, 9.735, 17.433], [2.658, 7.658, 17.257], [7.742, 4.242, 17.413], [0.937, 0.871, 19.175], [6.808, 7.898, 21.451], [5.638, 5.349, 14.365], [2.672, 2.655, 21.169], [6.424, 2.696, 17.16], [7.016, 8.008, 15.658], [3.955, 0.966, 19.102], [0.148, 2.645, 20.971], [2.361, 0.98, 17.664], [7.927, 6.149, 21.159], [6.626, 4.335, 19.261], [5.393, 2.661, 20.969], [6.809, 0.903, 21.451], [2.672, 9.653, 21.157], [7.761, 8.167, 17.776], [5.435, 0.904, 22.918], [7.566, 0.841, 17.25], [4.869, 9.585, 18.904], [8.246, 7.896, 22.978], [9.283, 4.624, 18.633], [7.922, 2.654, 21.164], [2.996, 7.906, 22.976], [4.006, 7.696, 18.923], [4.143, 2.654, 22.555], [4.008, 5.983, 17.064], [1.557, 0.902, 21.451], [1.282, 7.901, 19.022], [2.996, 0.901, 22.976], [9.302, 6.992, 17.048], [0.145, 9.654, 20.965], [5.437, 7.903, 22.922], [10.396, 6.754, 15.467], [5.209, 2.572, 18.828], [2.995, 4.406, 22.986], [4.144, 6.153, 22.555], [10.404, 6.358, 18.831], [5.395, 9.648, 20.962], [6.612, 1.035, 19.284], [8.859, 9.911, 17.827], [4.09, 4.297, 19.076], [0.152, 6.148, 20.972], [1.396, 2.618, 14.091], [0.186, 0.898, 22.925], [7.919, 9.65, 21.169], [1.263, 8.14, 15.742], [4.328, 0.558, 11.481], [1.675, 3.985, 12.602], [3.612, 3.967, 13.544], [2.56, 4.309, 17.547], [8.127, 5.225, 12.752], [7.365, 1.607, 13.648], [2.418, 9.39, 14.741], [8.15, 0.54, 15.293], [5.639, 2.56, 14.268], [7.676, 9.282, 14.36], [10.361, 1.196, 14.434], [3.42, 1.924, 14.719], [8.874, 2.947, 13.974], [8.873, 2.354, 17.669], [10.317, 9.451, 19.083], [3.873, 7.992, 15.536], [9.103, 7.782, 19.325]]}, "structure_after_r2SCAN": {"cell_angstrom": [10.5, 10.5, 28.0], "elements": "Si O Si O O Si Si O Si O O O O Si O Si O O O O Si O Si O O Si Si Si O O O O Si O O Si O O O Si O O O Si O Si O O O O O O O Si Si O O O O O O O Si Si Si O Si O O Si O O Hf Hf Hf Hf Hf O O O Hf Hf O Hf Hf O O O O O O Hf O O O O O O Hf Hf O Hf O O O O O O Hf O O O Hf O Hf O Hf Hf O O O O O Hf O Hf O O O O O Hf Hf O Hf Hf O O O O O O O O O O Y O Y O Mg Mg O O Mg Y Y O O Mg O O", "tags": "111100101001000000000101111000010101001010100010101100110001111111110011222122222111221121121212111112121112121222121121221212121221122121112122111111111111111111", "positions_angstrom": [[7.832, 5.13, 8.619], [2.403, 0.269, 9.501], [9.145, -0.013, 11.046], [3.73, 10.284, 13.796], [0.617, 8.298, 5.506], [5.634, 7.336, 8.186], [5.04, 3.816, 13.362], [6.863, 6.361, 8.636], [10.263, 8.56, 12.747], [8.092, 10.269, 7.582], [0.619, 5.64, 5.641], [4.953, 7.926, 9.524], [3.835, 1.949, 5.015], [0.667, 4.243, 6.471], [4.625, 6.351, 7.36], [8.202, 0.136, 5.987], [4.425, 3.103, 7.257], [7.179, 9.641, 5.176], [0.771, 4.534, 8.07], [8.822, 2.155, 8.216], [4.677, 1.736, 8.095], [4.679, 8.429, 12.161], [8.435, 2.931, 6.849], [1.342, 8.525, 9.926], [5.787, 3.779, 11.901], [1.616, 7.262, 10.862], [3.162, 1.279, 10.523], [1.352, 7.004, 6.102], [7.817, 1.752, 5.864], [5.42, 7.312, 5.014], [9.778, 3.491, 6.149], [9.253, 7.967, 13.891], [3.579, 0.453, 5.658], [7.62, 4.491, 10.107], [2.006, 3.444, 6.039], [4.693, 7.323, 11.007], [9.753, 10.49, 5.507], [1.272, 7.04, 7.735], [0.908, 7.431, 12.316], [5.799, 8.831, 5.58], [2.174, 2.201, 11.36], [2.869, 7.014, 5.553], [0.778, 2.491, 17.043], [7.788, 0.97, 8.63], [6.238, 1.427, 8.419], [0.658, 9.84, 6.003], [5.874, 6.258, 11.302], [2.009, 0.063, 5.449], [9.267, 5.907, 8.474], [0.725, 9.852, 7.612], [7.867, 0.386, 10.124], [6.32, 10.218, 13.007], [3.978, 0.544, 7.236], [3.627, 3.347, 5.861], [8.73, 4.393, 13.901], [10.38, 0.227, 10.005], [5.976, 8.555, 7.173], [4.214, 4.76, 5.262], [7.401, 4.099, 7.372], [0.634, 9.781, 13.307], [8.264, 4.851, 15.399], [4.039, 2.152, 9.5], [6.827, 4.942, 11.47], [0.377, 5.968, 8.627], [4.782, 10.006, 12.6], [3.148, 6.739, 11.027], [1.063, 9.971, 9.211], [9.013, 0.788, 12.416], [4.566, 9.791, 5.097], [4.319, 6.324, 5.757], [9.3, 8.899, 11.467], [0.828, 5.997, 10.185], [6.439, 4.215, 21.173], [9.026, 2.462, 22.272], [3.776, 9.464, 22.264], [5.177, 6.636, 15.407], [9.028, 9.461, 22.269], [7.879, 0.715, 22.697], [5.03, 5.963, 20.689], [2.308, 5.964, 20.884], [1.192, 4.215, 21.176], [4.864, 5.834, 18.615], [6.104, 7.728, 19.041], [10.104, 2.66, 18.597], [9.025, 5.96, 22.271], [5.07, 4.218, 22.648], [10.256, 5.058, 13.801], [0.9, 4.258, 19.055], [-0.181, 7.717, 22.638], [3.41, 2.255, 16.748], [6.28, 5.923, 17.095], [1.192, 7.715, 21.168], [1.635, 0.411, 15.522], [7.878, 4.215, 22.7], [2.844, 9.43, 17.364], [-0.181, 4.21, 22.646], [0.886, 5.823, 16.79], [5.881, 9.561, 17.149], [2.362, 7.47, 16.998], [7.422, 4.059, 17.169], [0.608, 0.692, 18.908], [6.441, 7.71, 21.17], [5.468, 5.163, 14.158], [2.305, 2.467, 20.888], [6.102, 2.518, 16.88], [6.742, 7.838, 15.401], [3.624, 0.782, 18.856], [-0.219, 2.457, 20.69], [2.063, 0.803, 17.435], [7.56, 5.961, 20.878], [6.287, 4.145, 18.979], [5.026, 2.473, 20.688], [6.442, 0.715, 21.17], [2.305, 9.465, 20.876], [7.443, 8.001, 17.526], [5.068, 0.716, 22.637], [7.238, 0.668, 17.01], [4.549, 9.403, 18.629], [7.879, 7.708, 22.697], [8.962, 4.458, 18.36], [7.554, 2.466, 20.883], [2.629, 7.718, 22.695], [3.676, 7.506, 18.656], [3.776, 2.466, 22.274], [3.708, 5.796, 16.786], [1.19, 0.714, 21.17], [0.951, 7.72, 18.765], [2.629, 0.713, 22.696], [9.033, 6.914, 16.801], [-0.222, 9.466, 20.684], [5.07, 7.715, 22.641], [10.135, 6.608, 15.25], [4.866, 2.396, 18.544], [2.628, 4.218, 22.705], [3.777, 5.965, 22.274], [10.067, 6.192, 18.566], [5.028, 9.46, 20.681], [6.258, 0.843, 19.007], [8.53, 9.745, 17.595], [3.749, 4.118, 18.797], [-0.216, 5.96, 20.691], [1.181, 2.547, 13.97], [-0.181, 0.71, 22.644], [7.552, 9.462, 20.888], [0.983, 8.018, 15.524], [4.256, 0.434, 11.381], [1.465, 3.868, 12.45], [3.415, 3.868, 13.344], [2.232, 4.128, 17.258], [7.928, 5.112, 12.648], [7.197, 1.458, 13.482], [2.226, 9.238, 14.549], [7.936, 0.39, 15.111], [5.415, 2.39, 14.017], [7.506, 9.131, 14.184], [10.181, 1.078, 14.358], [3.198, 1.787, 14.502], [8.654, 2.81, 13.844], [8.532, 2.187, 17.448], [9.994, 9.258, 18.808], [3.586, 7.805, 15.278], [8.753, 7.591, 19.09]]}, "run_times": ["melt and quench of 2 cells with the learned potential PET-MAD, 64 runs (162 atoms): 3,751 to 5,517 s each on 4 vCPUs (AMD EPYC).", "r²SCAN relaxation, 128 runs (162 atoms): 134 to 1,151 s each on 16 vCPUs (AMD EPYC, Intel Xeon).", "HSE06 single point, 4 runs (162 atoms): 426 to 586 s each on 16 vCPUs (AMD EPYC)."]}